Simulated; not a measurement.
{"formula": "Na2RuBr6", "space_group": "P2_1/c", "property": "refractive index and optical absorption", "method": {"name": "r²SCAN+rVV10 by independent particles, moved to HSE06's gap, without excitons, local fields, phonons or spin–orbit coupling", "program": "dft", "known_error": "We have no test on magnets, and in our tests on 54 other crystals with direct gaps over 1.2 eV, it missed the refractive index measured below the gap by 3% on average."}, "notes": ["The onsets share the error of HSE06's gap. In our one test on a magnet of a 4d or 5d metal HSE06's gap was about 2 eV wider than the measured one, and in 44 magnetic insulators of 3d metals it missed by 0.7 eV on average.", "The remaining notes are on the crystal's structure and ground state.", "Without a U, the gap in r²SCAN+rVV10 of a compound with moments on an open d shell can be several times too narrow.", "r²SCAN+rVV10 can choose the wrong magnetic order, or give one to a crystal that really has none."], "caution": "Some of these results are doubtful; see the notes after them.", "structure": {"cell": {"a": 6.798, "b": 7.11, "c": 11.766, "beta": 122.88}, "sites": [["Na", "4e", 0.3034, 0.0995, 0.7672], ["Ru", "2a", 0, 0, 0], ["Br", "4e", 0.1187, 0.0195, 0.2411], ["Br", "4e", 0.2235, 0.7035, 0.0506], ["Br", "4e", 0.3551, 0.1888, 0.0571]], "relaxed_in": "r²SCAN+rVV10", "starting_structure": "a calculated one from the Alexandria database"}, "values": {"refractive_index_at_long_wavelengths": 2.31, "electronic_permittivity": 5.33, "refractive_index_at_589_nm": 2.42, "refractive_index_at_589_nm_by_polarisation": {"at 17° from a": 2.02, "at 16° from c": 2.42, "along b": 2.76}, "birefringence_at_long_wavelengths": 0.057, "birefringence_at_589_nm": 0.732, "abbe_number": null, "onset_of_direct_absorption_at_1_per_μm_eV": 1.69, "onset_above_band_gap_eV": 0.02, "onset_of_direct_absorption_at_10_per_μm_eV": 1.76, "direct_absorption_at_589_nm_per_μm": 0.48, "efficiency_of_an_ideal_solar_cell_0.5_μm_thick_by_direct_absorption_percent": 27.1}, "ground_state": {"method": "r²SCAN+rVV10", "program": "dft", "energy_above_hull_meV_per_atom": 0, "magnetic_order": "antiferromagnetic"}, "notes_on_the_results": {"notes": ["Every transition is moved up by 1.24 eV, which makes the least direct gap 1.68 eV, as in HSE06. That is also its band gap, to within 0.02 eV.", "The transition across r²SCAN+rVV10's least direct gap is forbidden or nearly so: its Kane energy 2|p|²/m is under 0.01 eV. The first transition at that point whose mean Kane energy is 1 eV or more lies 2.80 eV higher. But absorption is strong just above that gap, so the transition across the least direct gap doesn't describe the edge.", "The polarisations' onsets lie close together: their spread, from where one reaches 1 per μm to where all do, is 0.02 eV.", "Up to 9 eV, the mean ε₂, smoothed by 0.1 eV, has peaks of 3.2 at 1.8 eV, 5.4 at 2.7 eV, 5.0 at 4.6 eV and 3.9 at 6.1 eV.", "Light of 589 nm lies above the direct gap, so the index there is the real part of a complex one, which we haven't tested and which can change fast with the wavelength. The mean index rises by 0.7582 from 656 to 486 nm, for an Abbe number of 1.9, which doesn't count, since the crystal absorbs at or near those wavelengths.", "Sunlight (AM1.5G) offers 23.5 mA/cm² above the band gap of 1.67 eV, of which a film 500 nm thick on a mirror, with no reflection at its front, absorbs 21.5. With only the radiative loss of a perfect absorber with that gap, a film's efficiency would be 27.1%. That is as uncertain as the absorption near the edge.", "The shift exceeds the gap that it corrects, so the strength of the absorption near the edge is uncertain. Where that absorption is strong, the index is uncertain too, even at long wavelengths. In a magnet one shift for all transitions is crude, and those within an ion's own shell, which colour many such crystals, are missing.", "The remaining notes are on the crystal's structure and ground state.", "The ground state leaves out spin–orbit coupling, which is strong on Ru, and can change or remove the moments, and with them the order and any gap."]}, "run_times": {"this_property": ["HSE06 single point with band energies (36 atoms, 6 k-points, bands at 7 k-points, spin-polarised): 3.3 min on 32 vCPUs (Intel Xeon).", "r²SCAN+rVV10 single point with independent-particle optics (36 atoms, 48 k-points, 343 bands, k·p interpolation between the k-points, spin-polarised): 2.5 min on 16 vCPUs (AMD EPYC).", "r²SCAN+rVV10 single point with independent-particle optics (36 atoms, 48 k-points, 1 k-point for the optics, 65 empty bands, spin-polarised): 5.4 min on 16 vCPUs (Intel Xeon).", "Together these used 3.8 vCPU-hours."]}}